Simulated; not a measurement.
{"material": "amorphous SiO₂/largely crystalline HfO₂ with an oxide layer of Tm", "family": "dipole layers between amorphous silica and largely crystalline hafnia", "design": {"dopant": "Tm", "codopant": null, "share": 50}, "added_cations_1e14_per_cm2": {"Tm": 7.26}, "method": "Learned potentials made this structure. NEP89 quenched the two films, and PET-MAD relaxed them, and then, with every mass set to 25 u, melted the middle of the stack at 5000 K, held it at 3200 K for 4.5 ps, cooled it to 1400 K in 9 ps and then to 100 K, and relaxed it. r²SCAN in our DFT code at 500 eV (PAW, Γ point, dipole correction) then relaxed it for up to 12 steps, towards 0.12 eV/Å. Atoms tagged 0 stayed where the potentials put them, and those tagged 2 moved as one body. The undoped stacks' and crystalline oxides' values were calculated beforehand in our DFT code, with the same PAW files. A threshold shift is the vacuum step of a blank, which is the same stack with a layer of HfO₂, less this stack's. The learned potential is poor for open 4f shells, so it melted Lu in place of Tm, and only the DFT relaxation tells the two apart. There Tm is trivalent, with its 4f electrons held in the core, so their levels are left out of the gap.", "check_against_measurements": "This method missed its check: for six elements, differences between mean shifts were 0.32 V off, where 0.25 was allowed and predicting no change gives 0.44. That supports a large change's direction, and not its size. The other quantities are unchecked. No measured shift was compared for Tm.", "limits": "There is no silicon channel, gate metal or fixed charge, and the layer was put at the interface by hand. The potentials have no explicit long-range electrostatics. PET-MAD's energies favour large dipoles more than r²SCAN's do, so it probably exaggerates differences between layers. The slab's free faces can set its gap. The melt's height is fixed by an assumed volume for each oxide, which the added thickness mostly repeats.", "note": "This is one small glass. Its step scatters from glass to glass by 0.6 to 1.2 V, depending on the layer, so only the mean of many is a prediction. A state's shares are as our DFT code divides it among the atoms, and another division would give other shares.", "caution": "Some of these results are doubtful; see the notes after them.", "zero_of_the_shifts": "The blank only adds HfO₂ to HfO₂, which should shift nothing, yet its vacuum step lies 0.26 ± 0.05 V from that of the stack with no layer, for an unknown cause. So the zero of these shifts is unsure by about that much, and those from the blank were mostly more negative than the measured ones.", "threshold_shift_of_all_cells_V": {"mean": -0.266, "standard_error": 0.083, "cells": 126, "mean_from_the_stack_with_no_layer": -0.01}, "r2SCAN": {"vacuum_step_hafnia_less_silica_eV": -1.314, "slab_gap_eV": 3.988, "highest_filled_state_shares": {"O": 0.95, "Si": 0.01, "Hf": 0.01, "Tm": 0.03}, "lowest_empty_state_shares": {"O": 0.39, "Si": 0.0, "Hf": 0.61, "Tm": 0.0}, "threshold_shift_V": -0.527, "largest_force_left_eV_per_angstrom": 0.24, "dopants": {"Tm": {"effective_coordination_number": 5.23, "oxygen_bond_angstrom": 2.205, "share_of_its_oxygens_on_Si": 0.43, "share_of_its_oxygens_on_Hf": 0.54}}, "Si_O_Si_bridges": 42, "oxygens_on_one_Si": 12, "O_O_bonds": 0}, "structure_from_the_learned_potentials": {"cell_angstrom": [10.5, 10.5, 29.0], "elements": "O Si O Si O O Si Si O Si O Si O O O O Si O O O O Si Si O O O Si O O O O O Si O O O O Si O O O O Si O O Si Si Si O O O Si O O Si O O O O O O Si Si O O O O O Si Si Si Si O Hf O O Hf O O O Hf Hf O O O Hf O Hf O Hf O O Hf O O O O Hf O O O O O Hf Hf O O Hf Hf O O Hf Hf O Hf O O Hf O O O O O O O O Hf O Hf O Hf O O O O O O Hf O O O Hf Hf Hf O Tm O O O O O Tm Tm Tm O O Tm Tm O O O Tm Tm O", "tags": "00111000011111000101011110011001010101110110101111110011011000000000001111222222211212111121222212111111212122222222212111122221112212121111211111111111111111111111", "positions_angstrom": [[10.264, 2.8, 5.449], [2.263, 7.018, 6.994], [4.328, 5.598, 12.139], [7.235, 0.618, 12.153], [4.854, 6.492, 14.555], [3.798, 2.827, 8.239], [10.419, 5.594, 7.489], [8.931, 3.667, 5.958], [3.517, 6.931, 5.991], [5.436, 5.583, 13.327], [5.985, 2.271, 9.515], [4.344, 2.473, 9.698], [7.973, 4.339, 11.244], [3.217, 8.07, 11.079], [2.628, 7.058, 8.574], [5.298, 7.05, 7.814], [6.586, 6.3, 8.407], [7.996, 9.921, 12.854], [7.691, 7.498, 8.472], [8.733, 6.833, 10.785], [1.378, 5.684, 6.81], [10.085, 1.725, 16.612], [2.656, 9.308, 12.04], [9.337, 2.509, 10.0], [1.494, 10.094, 11.085], [4.754, 1.205, 6.297], [3.985, 2.627, 6.634], [6.741, 0.034, 10.712], [0.644, 0.489, 16.794], [5.816, 10.239, 8.268], [1.142, 0.468, 6.08], [5.61, 4.087, 13.865], [9.658, 3.0, 8.519], [3.763, 0.924, 14.702], [2.437, 2.69, 6.086], [10.163, 3.597, 12.465], [10.167, 6.987, 8.266], [7.455, 5.834, 11.187], [3.725, 3.42, 10.806], [5.916, 1.143, 13.026], [7.506, 3.908, 5.172], [0.861, 7.758, 10.435], [5.751, 0.623, 9.62], [3.308, 9.922, 7.39], [5.958, 2.567, 18.021], [5.055, 7.336, 6.227], [0.613, 9.362, 9.923], [9.056, 7.606, 9.341], [6.389, 5.863, 9.947], [8.171, 1.908, 12.15], [9.49, 9.137, 9.769], [3.131, 4.6, 11.758], [1.452, 8.335, 6.486], [1.031, 9.946, 8.486], [2.334, 7.042, 10.177], [4.156, 0.859, 10.021], [5.306, 8.948, 6.004], [2.186, 5.557, 10.809], [6.76, 6.253, 12.594], [5.923, 6.235, 5.362], [10.247, 4.506, 8.672], [1.723, 9.815, 7.064], [6.281, 4.722, 5.933], [6.855, 5.044, 7.422], [4.933, 3.802, 6.005], [8.547, 2.899, 7.341], [9.44, 5.187, 6.268], [0.447, 2.175, 7.934], [0.943, 2.064, 6.365], [4.836, 10.209, 6.962], [4.858, 0.146, 13.751], [8.998, 3.118, 11.5], [0.384, 7.699, 19.969], [0.391, 9.05, 18.36], [0.588, 6.215, 23.765], [0.583, 8.656, 23.826], [9.337, 2.269, 23.404], [2.334, 6.264, 21.806], [4.083, 6.214, 23.763], [2.335, 1.016, 21.822], [2.334, 7.51, 23.395], [0.646, 4.317, 17.87], [0.616, 0.196, 19.92], [9.334, 8.989, 22.013], [2.281, 8.535, 18.78], [5.836, 2.268, 23.404], [4.144, 10.357, 20.147], [5.829, 1.241, 19.61], [9.36, 7.643, 18.021], [2.313, 6.737, 19.793], [5.831, 6.268, 21.805], [9.575, 2.361, 18.129], [0.587, 4.851, 22.288], [2.334, 3.734, 22.007], [7.585, 8.657, 23.828], [0.585, 3.413, 23.823], [7.567, 10.3, 20.173], [9.334, 7.512, 23.396], [7.616, 2.356, 19.95], [5.966, 5.104, 18.151], [9.446, 6.139, 14.254], [4.191, 7.653, 19.933], [9.151, 4.983, 18.097], [9.322, 6.362, 19.695], [4.085, 10.103, 22.304], [9.114, 10.184, 18.222], [9.337, 6.264, 21.809], [9.688, 7.259, 15.919], [7.586, 10.104, 22.306], [5.836, 3.739, 22.009], [7.586, 0.971, 23.781], [2.335, 2.266, 23.404], [0.585, 10.103, 22.305], [9.338, 3.734, 22.005], [7.588, 4.851, 22.286], [0.588, 0.969, 23.781], [4.083, 8.655, 23.824], [9.167, 1.035, 19.715], [4.086, 0.969, 23.78], [2.355, 5.66, 18.108], [3.693, 8.427, 16.41], [5.793, 9.69, 14.678], [1.934, 2.892, 18.579], [5.836, 8.993, 22.017], [7.588, 3.414, 23.819], [5.835, 1.02, 21.822], [5.834, 7.511, 23.395], [4.081, 5.153, 20.137], [7.52, 8.905, 18.396], [5.782, 7.746, 17.969], [4.085, 4.85, 22.288], [2.334, 8.989, 22.013], [7.575, 5.038, 20.176], [9.336, 1.015, 21.823], [0.531, 5.107, 19.994], [7.583, 6.216, 23.759], [9.819, 8.724, 14.568], [2.538, 1.212, 19.521], [0.538, 5.649, 16.326], [5.963, 10.261, 18.169], [4.084, 3.412, 23.82], [7.493, 3.803, 18.535], [4.19, 9.105, 18.437], [5.78, 6.406, 19.688], [4.024, 10.007, 12.518], [3.933, 3.134, 14.528], [0.949, 8.283, 16.533], [2.527, 3.882, 13.091], [3.374, 4.292, 16.134], [1.547, 6.308, 13.98], [8.83, 1.322, 15.721], [5.681, 7.911, 15.769], [2.281, 10.015, 15.792], [8.159, 10.041, 14.877], [1.845, 8.98, 13.405], [4.149, 2.36, 19.835], [0.382, 4.486, 14.228], [0.162, 7.563, 13.026], [0.347, 3.088, 16.073], [7.764, 8.359, 16.25], [3.087, 0.298, 17.795], [4.032, 3.923, 18.278], [2.594, 6.387, 15.865], [7.559, 7.558, 19.87]]}, "structure_after_r2SCAN": {"cell_angstrom": [10.5, 10.5, 29.0], "elements": "O Si O Si O O Si Si O Si O Si O O O O Si O O O O Si Si O O O Si O O O O O Si O O O O Si O O O O Si O O Si Si Si O O O Si O O Si O O O O O O Si Si O O O O O Si Si Si Si O Hf O O Hf O O O Hf Hf O O O Hf O Hf O Hf O O Hf O O O O Hf O O O O O Hf Hf O O Hf Hf O O Hf Hf O Hf O O Hf O O O O O O O O Hf O Hf O Hf O O O O O O Hf O O O Hf Hf Hf O Tm O O O O O Tm Tm Tm O O Tm Tm O O O Tm Tm O", "tags": "00111000011111000101011110011001010101110110101111110011011000000000001111222222211212111121222212111111212122222222212111122221112212121111211111111111111111111111", "positions_angstrom": [[10.264, 2.8, 5.449], [2.263, 7.018, 6.994], [4.269, 5.586, 12.1], [7.232, 0.641, 12.166], [4.95, 5.868, 14.564], [3.798, 2.827, 8.239], [10.419, 5.594, 7.489], [8.931, 3.667, 5.958], [3.517, 6.931, 5.991], [5.464, 5.267, 13.144], [6.026, 2.224, 9.469], [4.4, 2.456, 9.661], [8.33, 4.45, 11.15], [3.281, 7.938, 10.971], [2.628, 7.058, 8.574], [5.298, 7.05, 7.814], [6.586, 6.3, 8.407], [8.266, 10.118, 12.769], [7.691, 7.498, 8.472], [8.736, 6.912, 10.791], [1.378, 5.684, 6.81], [10.044, 1.243, 16.268], [2.736, 9.147, 11.947], [9.288, 2.383, 9.932], [1.598, 10.016, 11.058], [4.754, 1.205, 6.297], [3.985, 2.627, 6.634], [6.688, -0.027, 10.772], [0.548, 0.032, 15.981], [5.816, 10.239, 8.268], [1.142, 0.468, 6.08], [5.661, 3.701, 13.299], [9.658, 3.0, 8.519], [3.869, 0.371, 14.698], [2.437, 2.69, 6.086], [10.252, 3.12, 12.362], [10.167, 6.987, 8.266], [7.543, 5.813, 11.152], [3.821, 3.48, 10.7], [5.906, 0.929, 13.156], [7.506, 3.908, 5.172], [0.874, 7.714, 10.421], [5.766, 0.59, 9.639], [3.308, 9.922, 7.39], [6.084, 1.782, 17.716], [5.055, 7.336, 6.227], [0.646, 9.339, 9.921], [9.058, 7.635, 9.328], [6.454, 5.797, 9.935], [7.796, 2.113, 12.003], [9.526, 9.148, 9.76], [3.126, 4.526, 11.706], [1.452, 8.335, 6.486], [1.031, 9.946, 8.486], [2.32, 6.954, 10.144], [4.175, 0.864, 10.041], [5.306, 8.948, 6.004], [2.094, 5.49, 10.823], [6.773, 6.098, 12.554], [5.923, 6.235, 5.362], [10.247, 4.506, 8.672], [1.723, 9.815, 7.064], [6.281, 4.722, 5.933], [6.855, 5.044, 7.422], [4.933, 3.802, 6.005], [8.547, 2.899, 7.341], [9.44, 5.187, 6.268], [0.447, 2.175, 7.934], [0.943, 2.064, 6.365], [4.836, 10.209, 6.962], [4.976, -0.288, 13.706], [8.99, 3.005, 11.421], [0.542, 6.867, 19.78], [0.588, 8.226, 18.264], [0.716, 5.405, 23.475], [0.71, 7.847, 23.537], [9.465, 1.459, 23.114], [2.461, 5.454, 21.516], [4.211, 5.404, 23.474], [2.462, 0.207, 21.532], [2.461, 6.7, 23.106], [0.784, 3.622, 17.597], [0.741, -0.634, 19.718], [9.462, 8.179, 21.724], [2.436, 7.454, 18.382], [5.964, 1.459, 23.114], [4.235, 9.591, 19.857], [5.955, 0.471, 19.297], [9.503, 6.912, 17.809], [2.514, 5.812, 19.516], [5.959, 5.458, 21.516], [9.786, 1.659, 17.912], [0.714, 4.041, 21.998], [2.462, 2.925, 21.717], [7.713, 7.847, 23.539], [0.713, 2.603, 23.533], [7.704, 9.526, 19.862], [9.462, 6.703, 23.107], [7.741, 1.571, 19.63], [6.106, 4.328, 17.862], [9.627, 5.65, 13.986], [4.344, 6.87, 19.695], [9.269, 4.244, 17.825], [9.433, 5.579, 19.417], [4.212, 9.293, 22.015], [9.327, 9.438, 17.942], [9.465, 5.455, 21.52], [9.836, 6.731, 15.67], [7.714, 9.295, 22.017], [5.964, 2.929, 21.719], [7.714, 0.161, 23.492], [2.463, 1.456, 23.115], [0.712, 9.293, 22.015], [9.466, 2.925, 21.715], [7.716, 4.041, 21.996], [0.716, 0.16, 23.491], [4.211, 7.845, 23.535], [9.314, 0.281, 19.413], [4.214, 0.159, 23.49], [2.567, 4.793, 17.806], [3.83, 7.853, 16.135], [6.011, 9.179, 14.382], [2.055, 2.121, 18.252], [5.964, 8.183, 21.727], [7.716, 2.604, 23.529], [5.963, 0.211, 21.532], [5.962, 6.701, 23.106], [4.209, 4.355, 19.843], [7.672, 8.173, 18.159], [5.916, 7.004, 17.72], [4.212, 4.041, 21.998], [2.462, 8.18, 21.724], [7.704, 4.238, 19.885], [9.463, 0.206, 21.534], [0.678, 4.299, 19.699], [7.711, 5.406, 23.47], [9.903, 8.213, 14.291], [2.615, 0.508, 19.308], [0.689, 5.109, 16.147], [6.04, 9.492, 17.867], [4.212, 2.602, 23.531], [7.632, 3.022, 18.211], [4.246, 8.319, 18.207], [5.931, 5.632, 19.393], [4.142, 9.785, 12.387], [4.134, 2.574, 14.102], [1.007, 7.769, 16.309], [2.584, 3.602, 12.924], [3.56, 3.601, 15.779], [1.726, 5.944, 13.863], [8.585, 1.003, 15.661], [5.836, 7.422, 15.552], [2.243, 9.415, 15.475], [8.35, 9.613, 14.738], [1.952, 8.686, 13.278], [4.282, 1.582, 19.504], [0.554, 4.031, 14.062], [0.353, 7.117, 12.8], [0.283, 2.625, 15.795], [7.938, 7.785, 16.035], [2.818, -0.616, 17.665], [4.18, 3.127, 17.911], [2.811, 5.794, 15.699], [7.693, 6.777, 19.605]]}, "notes_on_the_results": {"known_limit": "Where our DFT code holds a lanthanide's 4f shell in the core, it uses pslibrary's PAW files with an added f projector. That projector was set by agreement with VASP, so a repeat in VASP isn't wholly independent. "}, "run_times": ["melt and quench of 2 cells with the learned potential PET-MAD, 64 runs (164 atoms): 2,026 to 4,630 s each on 4 vCPUs (AMD EPYC, Intel Xeon).", "r²SCAN relaxation in our DFT code, 127 runs (164 atoms): 117 to 1,345 s each on 16 vCPUs (AMD EPYC, Intel Xeon).", "HSE06 single point in our DFT code, 4 runs (164 atoms): 503 to 930 s each on 16 vCPUs (AMD EPYC, Intel Xeon)."]}